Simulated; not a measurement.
{"formula": "LaGe", "space_group": "Cmcm", "property": "phonon spectrum", "method": {"name": "harmonic phonons by finite displacements in r²SCAN", "program": "The DFT code for the forces and phonopy 4.13 for the interpolation, with our own scripts for the force constants and sums", "known_error": "In our tests on crystals that r²SCAN makes metals without moments, the entropy at 298 K was typically 2% from the measured one and at worst 13% too low (13 crystals), the highest optical frequency at Γ, without any longitudinal shift, typically 4% and at worst 14% (14), and the zone's boundary wasn't tested."}, "notes": ["The force constants are from frozen waves at 12 distinct wavevectors, on a superlattice that is at least 16 Å across.", "The electrons are smeared by 0.15 eV, which weakens any anomaly that comes from the Fermi surface.", "The sums over the modes are given whether or not the crystal survives to each temperature, and leave out anharmonicity, thermal expansion and the electrons' part.", "The k-points can move a metal's low modes far: in our tests a denser mesh raised one by half in one metal, and made a large imaginary one real in another.", "An instability that the Fermi surface causes between the calculated wavevectors could be missed, as could a weak one to a uniform strain.", "The Debye temperature is that of a Debye spectrum with the same mean frequency, and can lie far from the usual one, which rests on the sound waves.", "The dispersion's lines are in the reciprocal axes of the conventional cell, and run from Γ up to the wave that doubles the primitive cell. A point with * is interpolated, which is least sure for the lowest branches, and can make a real mode imaginary.", "Wavevectors q are in the reciprocal axes of the conventional cell. After ≡ comes the shortest equivalent one."], "structure": {"cell": {"a": 4.582, "b": 13.888, "c": 6.773}, "sites": [["La", "4c", 0, 0.0465, 0.25], ["La", "4c", 0, 0.7736, 0.25], ["Ge", "8f", 0, 0.4005, 0.0566]], "relaxed_in": "r²SCAN", "starting_structure": "a measured one from the Crystallography Open Database"}, "values": {"has_imaginary_modes": false, "highest_frequency_cm-1": 182, "optical_frequencies_at_gamma_cm-1": [76, 84, 86, 95, 108, 108, 110, 111, 117, 122, 128, 128, 131, 135, 139, 143, 154, 165, 168, 177, 181], "frequencies_at_zone_boundary_cm-1": {"q = (1, 0, 0) ≡ (0, 1, 0)": [43, 51, 55, 68, 72, 76, 96, 98, 102, 105, 110, 110, 120, 125, 131, 134, 134, 135, 136, 154, 165, 167, 170, 182], "q = (1/2, 1/2, 0)": [51, 72, 83, 86, 86, 92, 95, 97, 101, 105, 105, 110, 117, 120, 122, 123, 126, 140, 153, 153, 157, 167, 178, 179], "q = (1, 0, 1/2) ≡ (0, 1, 1/2)": [52, 52, 74, 74, 77, 77, 92, 92, 95, 95, 112, 112, 123, 123, 128, 128, 140, 140, 148, 148, 160, 160, 173, 173], "q = (0, 0, 1/2)": [58, 58, 69, 69, 78, 78, 96, 96, 101, 101, 112, 112, 122, 122, 130, 130, 140, 140, 148, 148, 160, 160, 174, 174], "q = (1/2, 1/2, 1/2)": [66, 66, 84, 84, 88, 88, 92, 92, 98, 98, 102, 102, 122, 122, 129, 129, 142, 142, 150, 150, 165, 165, 173, 173]}, "dispersion_cm-1": {"(ζ, 0, 0)": {"ζ = 0": [0, 0, 0, 76, 84, 86, 95, 108, 108, 110, 111, 117, 123, 128, 128, 131, 135, 139, 143, 154, 165, 168, 177, 181], "ζ = 1/4*": [47, 51, 66, 78, 89, 90, 95, 96, 99, 100, 107, 110, 118, 123, 130, 132, 133, 136, 145, 151, 160, 167, 178, 179], "ζ = 1/2": [51, 70, 82, 87, 88, 94, 95, 95, 101, 103, 105, 113, 117, 119, 121, 124, 128, 141, 153, 153, 158, 167, 178, 179], "ζ = 3/4*": [47, 51, 63, 74, 85, 94, 97, 100, 102, 102, 108, 114, 117, 123, 125, 126, 137, 138, 146, 150, 160, 167, 172, 181], "ζ = 1": [43, 51, 55, 68, 72, 76, 96, 98, 102, 105, 110, 110, 120, 125, 131, 134, 134, 135, 136, 154, 165, 167, 170, 182]}, "(0, ζ, 0)": {"ζ = 0": [0, 0, 0, 76, 84, 86, 95, 108, 108, 110, 111, 117, 123, 128, 128, 131, 135, 139, 143, 154, 165, 168, 177, 181], "ζ = 1/4*": [15, 15, 19, 72, 84, 89, 93, 106, 108, 108, 111, 118, 120, 126, 127, 131, 132, 138, 143, 153, 165, 167, 176, 181], "ζ = 1/2": [29, 30, 40, 65, 83, 86, 93, 103, 105, 108, 111, 112, 120, 124, 126, 131, 132, 137, 140, 153, 165, 167, 173, 181], "ζ = 3/4*": [39, 44, 58, 59, 77, 80, 95, 100, 102, 106, 109, 111, 121, 124, 129, 133, 133, 135, 138, 154, 165, 166, 170, 181], "ζ = 1": [43, 51, 55, 68, 72, 76, 96, 98, 102, 105, 110, 110, 120, 125, 131, 134, 134, 135, 136, 154, 165, 167, 170, 182]}, "(0, 0, ζ)": {"ζ = 0": [0, 0, 0, 76, 84, 86, 95, 108, 108, 110, 111, 117, 123, 128, 128, 131, 135, 139, 143, 154, 165, 168, 177, 181], "ζ = 1/8*": [15, 19, 26, 76, 82, 85, 95, 104, 108, 110, 110, 117, 121, 128, 130, 134, 134, 139, 144, 151, 164, 167, 177, 180], "ζ = 1/4*": [31, 37, 52, 76, 77, 84, 93, 97, 108, 109, 111, 117, 119, 129, 130, 133, 139, 141, 144, 145, 163, 165, 175, 178], "ζ = 3/8*": [45, 54, 69, 73, 77, 82, 84, 98, 104, 106, 111, 116, 119, 126, 129, 132, 140, 140, 146, 147, 161, 162, 174, 176], "ζ = 1/2": [58, 58, 69, 69, 78, 78, 96, 96, 101, 101, 112, 112, 122, 122, 130, 130, 140, 140, 148, 148, 160, 160, 174, 174]}}, "density_of_states": {"bin_width_cm-1": 10, "percent_of_modes": [0, 0, 0, 1, 2, 4, 4, 6, 8, 12, 11, 6, 12, 10, 7, 3, 7, 8, 1]}, "mean_frequency_cm-1": 116, "mean_frequency_by_element_cm-1": {"La": 101, "Ge": 131}, "debye_temperature_of_the_mean_frequency_K": 222, "widest_gap_cm-1": 0, "zero_point_energy_meV_per_atom": 21.5, "vibrational_free_energy_meV_per_atom": {"50 K": 21, "100 K": 15, "200 K": -11, "298 K": -48, "600 K": -207, "1000 K": -477}, "vibrational_entropy_J_per_K_mol_atoms": {"50 K": 5.5, "100 K": 16.5, "200 K": 31.7, "298 K": 41.2, "600 K": 58.4, "1000 K": 71.1}, "isochoric_heat_capacity_J_per_K_mol_atoms": {"50 K": 11.2, "100 K": 19.7, "200 K": 23.4, "298 K": 24.2, "600 K": 24.8, "1000 K": 24.9}, "isochoric_specific_heat_at_298_K_J_per_g_K": 0.229, "mean_on_site_force_constant_N_per_m": {"La": 91, "Ge": 78}, "rms_displacement_along_one_axis_at_298_K_Å": {"La": 0.087, "Ge": 0.096}, "rms_displacement_along_one_axis_at_0_K_Å": {"La": 0.037, "Ge": 0.045}, "rms_displacement_by_axis_at_298_K_Å": {"La": {"a": 0.087, "b": 0.088, "c": 0.086}, "Ge": {"a": 0.087, "b": 0.113, "c": 0.087}}}, "ground_state": {"method": "r²SCAN", "program": "dft", "energy_above_hull_meV_per_atom": 0, "magnetic_order": "none"}, "notes_on_the_results": {"notes": ["The zone's boundary is listed only where a wave doubles the cell. The softest mode there has 64% of its kinetic energy on La and 36% on Ge, and moves the atoms mostly along c. La moves furthest.", "The spectrum has no gap wider than 6 cm⁻¹."]}, "run_times": {"this_property": ["r²SCAN single point (8 atoms, 480 k-points): 35 s on 4 vCPUs (AMD EPYC).", "r²SCAN single point, 72 runs: from 26 s (8 atoms, 480 k-points) to 3.4 min (32 atoms, 120 k-points) on 16 vCPUs (AMD EPYC), summing to 2.3 h.", "phonopy, phonon spectrum and thermal properties from given force constants (8 atoms): 2 s on 4 vCPUs (AMD EPYC).", "phonopy, phonon density of states from given force constants (8 atoms): 2 s on 4 vCPUs (AMD EPYC).", "phonopy, phonon dispersion from given force constants (8 atoms): 2 s on 4 vCPUs (AMD EPYC).", "Together these used 37 vCPU-hours."]}}